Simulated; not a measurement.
{"material": "monolayer MoSi₂N₄ on NbS₂", "family": "contacts to monolayer semiconductors", "design": {"channel": "MoSi2N4", "contact": "NbS2", "face": null}, "system": "monolayer MoSi₂N₄ on NbS₂", "channel": "MoSi₂N₄", "contact": "NbS₂", "contact_structure": "2H", "contact_face": "(0001)", "method": "One unstrained sheet on a slab of the contact, relaxed in r²SCAN+rVV10 by our DFT code, with 0.1 eV of Gaussian smearing, from a structure that the learned potential PET-MAD had chosen and relaxed. The free sheet's HSE06 band edges, with spin–orbit shifts from r²SCAN in VASP, are placed by the electrostatic potential at the sheet's innermost atoms. The values are the cells' weighted mean.", "check_against_measurements": {"summary": "Against published spectra of 18 monolayers on clean conductors (such as those of Bruix et al.), hole barriers were 0.20 eV off (root mean square, and 0.64 at worst), and the change from one channel to another 0.13 eV off, while three monolayer transistors' electron barriers (Xing et al. and Liu et al.) were 0.16 to 0.63 eV under the calculated ones. The change from one contact to another is much less sure: in those spectra it was 0.23 eV off, no better than predicting no change (0.20), and in devices, mostly of thicker flakes that were calculated as one sheet, it was 0.34 eV off against 0.42, a gain that rests on one laboratory's series, with only 5 of 14 large calculated changes measured at half their size or more. One more measured contact gave no result, as its relaxation didn't settle. A later comparison, with one spectrum each of MoSSe, WSSe, PtTe₂, phosphorene, arsenene and PbI₂ (such as that of Sakano et al.), was worse: their hole barriers were 0.38 eV off (0.73 for phosphorene), and a change of channel 0.41 eV, against 0.73 for predicting none. Beyond those, only the dichalcogenides of Mo and W, PtSe₂, InSe and GaSe were compared. The other properties, the metallic compounds and most of the other contacts weren't.", "properties": {"electron barrier": {"bar": "missed, with an error of 0.23 eV in a change of contact in spectra, against 0.20 for predicting no change, though it met the bar in devices and, over all the spectra, for a change of channel", "least_change_taken_as_resolved": "0.45 eV"}, "hole barrier": {"bar": "missed, with an error of 0.23 eV in a change of contact in spectra, against 0.20 for predicting no change, though it met the bar in devices and, over all the spectra, for a change of channel", "least_change_taken_as_resolved": "0.45 eV"}}, "failed": {"a barrier's change between two contacts, against spectra": "an error in a change of 0.23 eV, against a bar of 0.40 and 0.20 for predicting no change, though it beat that against devices"}}, "limits": "This is an ideal, clean and static contact to an undoped sheet, unlike a metal that is evaporated straight onto one. The free sheet's edges are moved rigidly, which leaves out the contact's screening of the gap and the mixing of their states. Barriers read from transistors can be far lower. Only pure Fe, Co and Ni have spin, and no charge density wave is looked for, though a contact's free top layer can relax into one. The sheet can shift one thin slab's work function by up to about 0.3 eV.", "definitions": "The electron barrier is the sheet's conduction edge less the Fermi level, and the hole barrier the Fermi level less its valence edge. The spacing is between the two facing planes of atoms. The work of separation parts the two without letting either relax.", "free_sheet": {"structure": "MoSi₂N₄ type (α₁)", "lattice_A": [2.889, 2.889], "ionisation_energy_eV": 5.873, "electron_affinity_eV": 3.496}, "values": {"electron_barrier_eV": 1.973, "hole_barrier_eV": 0.404, "work_function_of_slab_underside_eV": 6.282, "vacuum_level_change_on_adding_sheet_eV": -0.828, "rigid_work_of_separation_J_per_m2": 0.329, "spacing_between_outer_planes_A": 3.278}, "cells": [{"contact_thickness": "2 layers", "contact_strains": [-0.0008, -0.0008], "area_A2": 28.92, "weight": 1, "values": {"electron_barrier_eV": 1.973, "hole_barrier_eV": 0.404, "work_function_of_slab_underside_eV": 6.282, "vacuum_level_change_on_adding_sheet_eV": -0.828, "rigid_work_of_separation_J_per_m2": 0.329, "spacing_between_outer_planes_A": 3.278}, "largest_force_eV_per_A": 0.014, "structure_from_learned_potential": {"cell_A": [[5.779, 0.0, 0.0], [-2.889, 5.004, 0.0], [0.0, 0.0, 33.548]], "symbols": ["Mo", "N", "Si", "N", "N", "Si", "N", "Mo", "N", "Si", "N", "N", "Si", "N", "Mo", "N", "Si", "N", "N", "Si", "N", "Mo", "N", "Si", "N", "N", "Si", "N", "S", "S", "S", "Nb", "Nb", "Nb", "S", "S", "S", "S", "S", "S", "Nb", "Nb", "Nb", "S", "S", "S"], "positions_A": [[0.416, 2.378, 23.047], [0.414, 4.047, 24.308], [0.415, 4.047, 26.043], [1.86, 3.213, 26.548], [0.415, 4.046, 21.79], [0.415, 4.043, 20.042], [1.861, 3.212, 19.563], [-1.03, 4.88, 23.046], [-1.03, 6.549, 24.308], [-1.03, 6.549, 26.042], [0.415, 5.715, 26.548], [-1.029, 6.55, 21.79], [-1.025, 6.549, 20.042], [0.419, 5.71, 19.567], [3.304, 2.378, 23.047], [3.303, 4.047, 24.308], [3.304, 4.047, 26.043], [4.749, 3.213, 26.548], [3.302, 4.049, 21.79], [3.303, 4.049, 20.043], [4.745, 3.212, 19.568], [1.859, 4.88, 23.047], [1.859, 6.55, 24.308], [1.859, 6.549, 26.042], [3.304, 5.715, 26.548], [1.86, 6.549, 21.791], [1.861, 6.548, 20.045], [3.307, 5.719, 19.566], [-0.064, -0.099, 16.273], [2.822, 1.577, 16.273], [-0.058, 3.245, 16.274], [0.904, 1.577, 14.711], [-1.987, 3.244, 14.712], [3.794, -0.093, 14.711], [-0.058, -0.094, 13.156], [2.831, 1.575, 13.156], [-0.058, 3.244, 13.156], [-0.963, 1.668, 10.116], [1.926, 3.336, 10.116], [1.926, 0.0, 10.116], [0.963, 1.668, 8.564], [-1.926, 3.336, 8.564], [3.852, 0.0, 8.564], [-0.963, 1.668, 7.0], [1.926, 3.336, 7.0], [1.926, 0.0, 7.0]]}, "structure_after_dft": {"cell_A": [[5.779, 0.0, 0.0], [-2.889, 5.004, 0.0], [0.0, 0.0, 33.548]], "symbols": ["Mo", "N", "Si", "N", "N", "Si", "N", "Mo", "N", "Si", "N", "N", "Si", "N", "Mo", "N", "Si", "N", "N", "Si", "N", "Mo", "N", "Si", "N", "N", "Si", "N", "S", "S", "S", "Nb", "Nb", "Nb", "S", "S", "S", "S", "S", "S", "Nb", "Nb", "Nb", "S", "S", "S"], "positions_A": [[0.412, 2.377, 23.018], [0.412, 4.045, 24.261], [0.412, 4.045, 25.995], [1.857, 3.211, 26.492], [0.412, 4.044, 21.775], [0.412, 4.043, 20.035], [1.857, 3.212, 19.547], [-1.033, 4.879, 23.017], [-1.032, 6.547, 24.261], [-1.033, 6.547, 25.995], [0.412, 5.713, 26.492], [-1.031, 6.548, 21.776], [-1.03, 6.548, 20.036], [0.414, 5.711, 19.553], [3.301, 2.377, 23.018], [3.301, 4.045, 24.261], [3.301, 4.045, 25.995], [4.746, 3.211, 26.492], [3.3, 4.045, 21.776], [3.3, 4.047, 20.036], [4.743, 3.211, 19.554], [1.856, 4.879, 23.018], [1.857, 6.547, 24.261], [1.857, 6.547, 25.996], [3.301, 5.713, 26.492], [1.856, 6.547, 21.777], [1.857, 6.548, 20.039], [3.303, 5.717, 19.556], [-0.016, -0.025, 16.274], [2.874, 1.652, 16.275], [-0.009, 3.318, 16.275], [0.948, 1.647, 14.717], [-1.937, 3.315, 14.716], [3.84, -0.017, 14.715], [-0.013, -0.02, 13.167], [2.875, 1.65, 13.168], [-0.011, 3.317, 13.168], [-0.963, 1.668, 10.234], [1.926, 3.336, 10.234], [1.926, 0.0, 10.234], [0.963, 1.668, 8.685], [-1.926, 3.336, 8.685], [3.852, 0.0, 8.685], [-0.963, 1.668, 7.126], [1.926, 3.336, 7.126], [1.926, 0.0, 7.126]]}}], "notes_on_the_results": {"notes": ["in the slab's own method the sheet's valence edge lies at +0.00 eV from the Fermi level, so with 0.1 eV of smearing holes enter that band and hold the Fermi level there; the hole barrier uses HSE06's edge with its spin–orbit shift, which lies at −0.40 eV from that one"]}, "run_times": ["starting structure from the learned potential PET-MAD (46 atoms): 23 s on 16 vCPUs (Intel Xeon).", "r²SCAN+rVV10 relaxation in our DFT code (46 atoms): 138 s on 16 vCPUs (AMD EPYC).", "r²SCAN+rVV10 single point in our DFT code (46 atoms): 91 s on 16 vCPUs (AMD EPYC).", "r²SCAN+rVV10 single points on the whole and its two parts in our DFT code (46 atoms): 64 s on 16 vCPUs (AMD EPYC)."]}